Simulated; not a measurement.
{"formula": "Tl3TaSe4", "space_group": "I-43m", "property": "Seebeck coefficient against doping and temperature", "of": {"carriers": "holes"}, "method": {"name": "Boltzmann equation at a constant relaxation time, on HSE06's bands with spin–orbit coupling, as our own script fitted them to its levels and r²SCAN's", "program": "The DFT code and BoltzTraP2 26.3.1", "known_error": "In our only tests with gaps over 1 eV in r²SCAN, on three oxides and TiCoSb, whose gaps reach 2.2 eV, it fell short of all 14 measured coefficients, typically by a third."}, "notes": ["BoltzTraP2 interpolated the bands from 122 k-points that symmetry leaves distinct, and misses further points near the edges by about 2 meV.", "Each mass is that of one parabolic band with as many holes and the same conductivity or Seebeck coefficient.", "While one sign of carrier conducts, the coefficient depends on how the relaxation time changes with energy, and not on its length. The second set of values has scattering in proportion to the density of states, which in doped crystals missed measurements by more, nearly always falling short, and sometimes had the wrong sign.", "Doping only moves the Fermi level in the static crystal's bands, which is crude at 10²¹ per cm³. Phonon drag and polarons are left out, and whether the crystal can be so doped or so heated isn't calculated.", "The remaining notes are on the crystal's structure and ground state.", "The gap in r²SCAN+rVV10 is typically 20 to 30% too narrow, by our tests.", "With spin–orbit coupling a gap in r²SCAN+rVV10 is usually too narrow, so it needn't be nearer the real one than the gap without."], "caution": "Some of these results are doubtful; see the notes after them.", "values": {"net_doping_per_cm3": [1e+18, 1e+19, 1e+20, 1e+21], "seebeck_coefficient_microvolt_per_K": {"300 K": [657, 459, 264, 95], "600 K": [736, 537, 340, 150], "900 K": [778, 580, 382, 188]}, "seebeck_coefficient_with_scattering_by_density_of_states_microvolt_per_K": {"300 K": [599, 402, 208, 47], "600 K": [685, 486, 290, 108], "900 K": [735, 537, 339, 150]}, "conductivity_over_relaxation_time_1e18_per_ohm_m_s": {"300 K": [0.032, 0.32, 3.2, 28], "600 K": [0.026, 0.26, 2.5, 22], "900 K": [0.02, 0.2, 2.0, 18]}, "fermi_level_below_the_valence_band_top_eV": {"300 K": [-0.13, -0.07, -0.01, 0.08], "600 K": [-0.33, -0.21, -0.09, 0.06], "900 K": [-0.54, -0.37, -0.18, 0.01]}, "conductivity_mass_in_electron_masses": {"300 K": [0.87, 0.87, 0.88, 1.0], "600 K": [1.1, 1.1, 1.1, 1.3], "900 K": [1.4, 1.4, 1.4, 1.5]}, "seebeck_mass_in_electron_masses": {"300 K": [3.6, 3.6, 3.5, 3.4], "600 K": [3.3, 3.3, 3.2, 3.0], "900 K": [3.0, 3.0, 3.0, 2.9]}, "highest_power_factor_over_relaxation_time_1e10_W_per_m_K2_s": {"300 K": 30, "600 K": 51, "900 K": 65}, "doping_at_that_power_factor_per_cm3": {"300 K": 4e+20, "600 K": 7e+20, "900 K": 1e+21}, "seebeck_coefficient_at_that_power_factor_microvolt_per_K": {"300 K": 154, "600 K": 177, "900 K": 188}, "gap_of_these_bands_eV": 2.35}, "structure": {"cell": {"a": 7.873}, "sites": [["Tl", "6b", 0, 0.5, 0.5], ["Ta", "2a", 0, 0, 0], ["Se", "8c", 0.176, 0.176, 0.176]], "relaxed_in": "r²SCAN+rVV10", "starting_structure": "a calculated one from the Materials Project"}, "ground_state": {"method": "r²SCAN+rVV10", "program": "dft", "energy_above_hull_meV_per_atom": 0, "magnetic_order": "none"}, "notes_on_the_results": {"notes": ["The bands are r²SCAN's, corrected by a fit to HSE06's own levels at 34 k-points. Near the edges the fit misses a point that is left out of it by about 4 meV, on average.", "The bands have a gap of 2.35 eV, against a gap of 2.03 eV in r²SCAN with spin–orbit coupling.", "Within 0.3 eV of their top, the valence bands have maxima at N (6 valleys), at H (one valley, shared by 2 bands, 0.10 eV lower), at a point near k = (0.83, 0.06, 0) (one valley, in one spin–orbit branch, 0.28 eV lower), at a point near k = (0.83, 0, 0) (6 valleys, in one spin–orbit branch, 0.28 eV lower) and further off at other points. Here k is in the reciprocal axes of the conventional cell. Valleys with a barrier of under 15 meV between them count as one. Where the coupling parts the spins, a valley that is named for a point may lie beside it.", "The highest power factor is sought among the dopings of 10¹⁷ to 10²¹ per cm³ that give the coefficient the carriers' own sign, and leave the Fermi level within 0.5 eV of the gap. At 900 K it is still rising at one of those limits."]}, "run_times": {"this_property": ["r²SCAN single point, 2 runs (8 atoms): 7 s (32 k-points) and 12 s (6×6×6 k-mesh) on 4 vCPUs (AMD EPYC).", "r²SCAN single point with band energies, 2 runs (8 atoms, 32 k-points): 8 s (bands at 7 k-points) and 9 s (bands at 19 k-points) on 4 vCPUs (AMD EPYC).", "r²SCAN+SOC single point with band energies, 2 runs (8 atoms, 32 k-points): 18 s (bands at 4 k-points) and 25 s (bands at 16 k-points) on 4 vCPUs (AMD EPYC).", "r²SCAN+SOC single point with band energies, 2 runs (8 atoms, 32 k-points): 24 s (bands at 63 k-points) and 25 s (bands at 67 k-points) on 16 vCPUs (AMD EPYC).", "Gaussian-process model of a hybrid's correction to the bands, 3 runs: 2 s each on 4 vCPUs (AMD EPYC), summing to 6 s.", "HSE06+SOC single point with band energies, 2 runs (8 atoms, 3×3×3 k-mesh, light settings): 2.4 min (bands at 12 k-points) and 3.1 min (bands at 18 k-points) on 16 vCPUs (AMD EPYC).", "BoltzTraP2, band interpolation and Boltzmann transport (8 atoms, 18 bands, 122 irreducible k-points): 8 s on 4 vCPUs (AMD EPYC).", "BoltzTraP2, band interpolation and search for valleys (8 atoms, 18 bands, 122 irreducible k-points): 3 s on 4 vCPUs (AMD EPYC).", "Together these used 1.8 vCPU-hours."]}}